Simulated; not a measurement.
{"fragment": "AlH", "formula": "AlH", "face": "θ-CuAl₂(101)", "about": "Part of a network of reactions for the thermal atomic layer deposition of CuAl2 on itself. The slab was cut from the crystal at rev-vdW-DF2's lattice (a = 6.044, c = 4.870 Å), and is 6.3 Å thick, with its lowest 42% of atoms held and Al and Cu outermost. In rev-vdW-DF2 its surface energy is 20% above that of the lowest face that was tried, (001), at chemical potentials midway between those of the film's equilibria with its two neighbouring solids. In rev-vdW-DF2's tests of this slab with Cl, CO and an adatom, a finer k-mesh than the energies' moved an energy of adsorption by up to 0.03 eV (2.5%), a wider cell (where the site was the same) by 0.01 eV (1.1%), and more held layers by 0.11 eV (10.4%), where the percentages are of those energies' mean size. By rev-vdW-DF2's static energies this ending would take up more Al even at the film's Al-poor limit, so a lone fragment here binds to a face that would probably be partly covered. The film is taken to be this form of the crystal, though it may grow in another, or be amorphous.", "method": "Plane-wave PAW DFT. rev-vdW-DF2 made the structures and vibrations, from starts that learned potentials proposed, and r²SCAN+rVV10, optB88-vdW and RPBE are single points on those structures. optB88-vdW is close kin to rev-vdW-DF2, so their agreement shows little, and RPBE has no dispersion, so it binds large fragments too weakly. A star marks what is adsorbed. Each fragment is alone in its cell on a clean face, where a film that grows is crowded and rough. Energies are electronic, with no zero-point energy unless they say so. The slab is Al48Cu24, with its lowest 30 atoms held, in a cell of 1.41 nm² by 22.5 Å, with a dipole correction. Its k-mesh is 2×2 shifted for structures and 3×3 shifted for energies, which are extrapolated from a Gaussian smearing of 0.2 eV. Each energy had a search for lower electronic states. rev-vdW-DF2's also tested for a magnet, and the other methods have spin only where it found one. Free molecules and solids were relaxed in rev-vdW-DF2 too, in cells and meshes of their own, and each method has one cutoff for them and the slab. Atoms count as bonded within 1.22 times the sum of their covalent radii plus 0.1 Å, and hollows of different stacking aren't told apart. Wavenumbers are with the slab held still, so by the reduced mass the stretch of a bond to one of its atoms is too low, by up to about half where that atom is much the lighter.", "search": "The learned potential PET-MAD relaxed 32 starts, which were made by docking it at random sites. It then tried 16 changes to the lowest. Another learned potential relaxed 48 more starts. DFT relaxed 2 of the proposed structures.", "known_errors": ["Against 9 binding energies of H, O and small molecules on Ru, Rh and Ir, derived from measurements, the mean absolute error was 0.33 eV (29% of the mean size) in rev-vdW-DF2, 0.49 (43%) in r²SCAN+rVV10, 0.33 (29%) in optB88-vdW and 0.29 (25%) in RPBE. In rev-vdW-DF2, all of them were too strong. RPBE's error is mostly that of NH₃ and two alkanes, which it binds too weakly or not at all. In rev-vdW-DF2, 7 differences between them of over 0.2 eV (0.61 on average) were 25% off, and 100% had the right sign. So rev-vdW-DF2 missed our pass mark (0.2 eV and 25%, with differences under 50% off and 85% right in sign). Trends between faces are barely tested. No measured case had a halogen, a precursor or a large ligand, or was on Mo or a compound.", "In all 26 whole reactions that were checked against tabulated enthalpies (of metal halides, carbonyls and RuO₄), all four methods put the way from the gaseous precursor to the film too far uphill, by a mean 1.6 to 1.9 eV a molecule (47% to 57% of the mean size). Their spread doesn't show this error, and how it's shared among the steps is unknown.", "A random 75 early fragments were searched again, about three times as hard and from another seed. In rev-vdW-DF2 that found a state over 0.1 eV lower (3% of a mean formation energy) in 6 of them, by at most 0.8 eV. The larger ones among them had had about 50 to 65 starts on PET-MAD, where later ones have 112."], "first_starts_that_became_something_else_on_PET-MAD": {"Al* + H*": 13}, "formation_energy_eV": {"reaction": "Al(solid) + 0.5 H2(g) → AlH*", "rev-vdW-DF2": 0.07, "r²SCAN+rVV10": -0.01, "optB88-vdW": 0.04, "RPBE": 0.1, "range": "0.11 eV, of values near zero (0.08 eV without RPBE)", "signs": "too near zero to tell"}, "in_rev-vdW-DF2": {"bonded": "Al to 5 Al and 1 Cu", "bonds_to_the_slab_Å": {"Al1–Cu(s)": [2.52], "Al1–Al(s)": [2.77, 2.81, 2.93, 2.96, 3.0]}, "own_bonds_Å": {"Al1–H2": 1.6}, "bader_charge_e": 0.36, "bader_charges_e": {"Al1": 1.04, "H2": -0.68}, "work_function_eV": {"clean": 4.6, "with_it": 4.71}, "d_band_centre_of_the_bonded_atoms_when_clean_eV": -3.3, "largest_move_of_a_slab_atom_Å": 0.15, "wavenumbers_cm-1": "125 154 189 319 408 1796", "poses_and_their_eV_above_it_on_the_structures_mesh": [["Al to 5 Al and 1 Cu", 0.0], ["Al to 5 Al and 1 Cu; H to 1 Al", 0.05]], "structure_Å": "Al1 0.00 0.00 0.99; H2 -0.20 -0.05 2.58; Al(s) 0.21 0.24 -1.92; Al(s) 1.24 -2.16 -0.68; Al(s) -1.77 1.73 -0.63; Cu(s) 2.20 0.15 -0.24; Al(s) -2.08 -1.56 -0.06; Al(s) 0.99 2.37 -0.04"}, "run_times": ["a search for a fragment's poses with the learned potential PET-MAD (74 atoms): 120 s on 16 vCPUs (AMD EPYC).", "relaxations with a learned potential, and not DFT (74 atoms): 12 s on one shared H100.", "rev-vdW-DF2 relaxation of a slab, 3 runs (72 to 74 atoms): 45 to 53 s each on 16 vCPUs (AMD EPYC, Intel Xeon).", "rev-vdW-DF2 single point on a slab, with a search for lower electronic states, 3 runs (72 to 74 atoms): 18 to 276 s each on 16 vCPUs (AMD EPYC, Intel Xeon).", "r²SCAN+rVV10 single point on a slab, with a search for lower electronic states, 2 runs (72 to 74 atoms): 152 to 267 s each on 16 vCPUs (Intel Xeon).", "optB88-vdW single point on a slab, with a search for lower electronic states, 2 runs (72 to 74 atoms): 28 to 77 s each on 16 vCPUs (AMD EPYC, Intel Xeon).", "RPBE single point on a slab, with a search for lower electronic states, 2 runs (72 to 74 atoms): 21 to 51 s each on 16 vCPUs (AMD EPYC, Intel Xeon).", "rev-vdW-DF2 force constants of an adsorbate by finite differences in the DFT code (74 atoms): 91 s on 16 vCPUs (AMD EPYC)."]}